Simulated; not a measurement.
{"formula": "CaRh2GaGe", "space_group": "I4mm", "property": "optical response and colour of a metal", "method": {"name": "r²SCAN", "program": "dft", "known_error": "In our tests on 21 metals, its reflectance near 633 nm missed the measured one by 4 percentage points in the median, but by 19 to 28 in copper, TiN and AuAl₂, and in an earlier test by 38 in VN."}, "notes": ["The spectrum is that of independent particles, without local fields or spin–orbit coupling. The free electrons' damping isn't calculated, but taken as 0.1 eV. The transitions between bands are smeared by 0.1 eV, and their lifetimes, which would smooth peaks and dips, are left out.", "A reflectance is a flat surface's at normal incidence, and the colour is that of its mirror reflection in daylight. They and ε are means over polarisations. The film is free-standing and has that mean ε, and the sunlight is AM1.5G. The sphere is far smaller than the wavelength, and a value for a range is a mean over photon energy.", "The lowest plasmon is taken as the first energy at which ε₁ rises through zero with an ε₂ under 2, or under 5 if that zero is sharp. The strongest peak of energy loss can lie far higher. Over 8 eV ε₁ often grazes zero, so the plasmon can be many eV wide, and another zero could have counted. Its energy hasn't been tested against measurement."], "structure": {"cell": {"a": 4.192, "c": 10.239}, "sites": [["Ca", "2a", 0, 0, 0], ["Rh", "4b", 0, 0.5, 0.2467], ["Ga", "2a", 0, 0, 0.3718], ["Ge", "2a", 0, 0, 0.6286]], "relaxed_in": "r²SCAN", "starting_structure": "a calculated one from the Open Quantum Materials Database"}, "values": {"unscreened_plasma_energy_of_free_electrons_eV": 4.46, "least_unscreened_plasma_energy_over_polarisations_eV": 3.99, "polarisation_of_plasmon_and_onset": "along c", "lowest_plasmon_eV": 14.34, "interband_onset_eV": null, "reflectance_percent": {"450 nm": 47, "550 nm": 50, "633 nm": 52, "650 nm": 52}, "permittivity_at_633_nm": {"ε1": -0.75, "ε2": 18}, "interband_ε2": {"0.5 eV": 37, "0.75 eV": 19, "1 eV": 14, "1.25 eV": 16, "1.5 eV": 25, "2 eV": 17, "3 eV": 11, "5 eV": 5.1}, "plasmonic_quality_−ε1/ε2_at_633_nm": 0.04, "colour_CIELAB": {"L*": 76, "a*": 2, "b*": 3, "C*": 3}, "sunlight_absorbed_by_an_opaque_piece_percent": 45, "daylight_through_a_10_nm_film_percent": 29, "width_of_hyperbolic_range_eV": 0.0, "absorption_of_a_small_sphere_in_water_um2_per_um3": {"400 to 700 nm": 18, "700 to 1350 nm": 6.9}, "mean_interband_ε2_from_800_to_2500_nm": 20}, "ground_state": {"method": "r²SCAN", "program": "dft", "energy_above_hull_meV_per_atom": 0, "magnetic_order": "none"}, "notes_on_the_results": {"notes": ["The free electrons' plasma energy is 4.46 eV (4.0 across c and 5.3 along c). The plasmon is given for light polarised along c, where the crystal conducts best. That polarisation's ε₁ first rises through zero at 2.14 eV, but with an ε₂ of 9.3 that is too damped to count as a plasmon. The lowest zero that is sharp, or has little loss, is the plasmon at 14.34 eV.", "Up to 8 eV, the mean ε₂ of the transitions between bands has a local peak of 25 at 1.5 eV. For light polarised along c, the ε₂ of the transitions between bands is already over 1 at 0.3 eV, the lowest energy that is looked at, so no onset is given. A clear window, in which it stays under 1 just above the plasmon, is looked for only where the plasmon lies under 5 eV.", "At 633 nm, by axis, ε is −0.73 + 21i across c and −0.81 + 11i along c. Depending on the polarisation, it reflects 55% across c and 45% along c, a contrast of 10 points.", "Between 0.5 and 5 eV, a small sphere of it in water absorbs with its most prominent peak at 4.67 eV, where its cross-section for each volume is 74 μm² per μm³ and ε is −1.1 + 4.3i for the polarisation that absorbs most. The sphere's plasmon needs ε₁ near −3.5 and a small ε₂.", "From 2.14 eV to 4.91 eV, ε₁ is negative for one polarisation and positive for another, and that is the widest of several such stretches. But to count as hyperbolic it has to be larger in size than ε₂ in both, and no such range is 0.05 eV wide. Within that stretch it comes nearest at 3.92 eV, where ε is −2.1 + 6.2i across c and 2.3 + 7.0i along c."]}, "run_times": {"this_property": ["r²SCAN single point with independent-particle optics (5 atoms, 864 k-points, 79 bands, k·p interpolation between the k-points): 46 s on 4 vCPUs (AMD EPYC)."]}}